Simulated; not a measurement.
{"formula": "TaNb4Si3", "space_group": "I4/mcm", "property": "orbital make-up of the electronic states", "method": {"name": "r²SCAN, with Löwdin's projections of the states", "program": "our DFT code", "known_error": "In our tests on 61 crystals, our DFT code and VASP agreed within 0.05 eV on a centre and 1 point on a share nine times in ten, but another choice of orbitals often changes a share by 10 to 60% of itself, and typically moves a centre by 0.1 eV, or by 0.3 for an early metal's d and 0.7 for a metal's p."}, "notes": ["Our DFT code projects the states on free atoms' orbitals, made orthogonal by Löwdin's method, and our own script averages over energy, so counts and shares are approximate.", "A shell's centre is the mean energy of the middle 80% of its filled states, over all its element's atoms, and its marks are the means around their 10% and 90% points. Its count includes its share of the bonds, so a formally empty shell has one too.", "Energies are from the Fermi level, and states are counted down to −17 eV. A shell may have gaps between its marks, so its centre is a mean and needn't be a level. Weight in a distant band can pull a mark far out, and the centre too.", "Densities of states are of both spins, and are converged to about 5%, except beside narrow peaks and in dips. Those at the Fermi level are averaged over about 0.1 eV, so beside a steep edge they take in its tail.", "The rest of the states lies in shells that aren't named, such as most elements' outer s, or in no orbital, as between the atoms. Most metals' empty p shells aren't projected on, so their neighbours' counts and shares take in part of that weight.", "These states are calculated without spin–orbit coupling, which would split Ta 5d."], "values": {"filled_shells": {"Ta 5d": {"electrons_per_atom": 4.1, "centre_eV": -2.53, "lower_mark_eV": -5.7, "upper_mark_eV": -0.6}, "Nb 4d": {"electrons_per_atom": 4.3, "centre_eV": -2.4, "lower_mark_eV": -5.9, "upper_mark_eV": -0.5}, "Si 3p": {"electrons_per_atom": 2.8, "centre_eV": -3.67, "lower_mark_eV": -6.1, "upper_mark_eV": -1.7}}, "states_at_the_fermi_level_per_eV_per_atom": 0.43, "mean_states_per_eV_per_atom_in_ranges_from_the_fermi_level": {"−1.5 to 0 eV": 0.67, "−0.3 to 0 eV": 0.52, "0 to 0.3 eV": 0.45, "0 to 1.5 eV": 0.52}, "shares_at_the_fermi_level_percent": {"Nb 4d": 70, "Ta 5d": 11, "Si 3p": 10, "the rest": 9}, "states_at_the_fermi_level_per_eV_per_atom_of_its_element": {"Ta 5d": 0.39, "Nb 4d": 0.61, "Si 3p": 0.11}}, "structure": {"cell": {"a": 10.019, "c": 5.095}, "sites": [["Ta", "4b", 0, 0.5, 0.25], ["Nb", "16k", 0.076, 0.2197, 0], ["Si", "4a", 0, 0, 0.25], ["Si", "8h", 0.1639, 0.6639, 0]], "relaxed_in": "r²SCAN", "starting_structure": "a calculated one from the Alexandria database"}, "ground_state": {"method": "r²SCAN", "program": "our DFT code", "energy_above_hull_meV_per_atom": 53, "magnetic_order": "none"}, "notes_on_the_results": {"notes": ["Within 1.5 eV of the Fermi level the density of states, per eV and atom and averaged over about 0.1 eV, is highest (0.96) at −1.45 eV. It stays above half of that from −1.98 to −0.08 eV, which reaches beyond those 1.5 eV. Within 1.5 eV of the Fermi level it is lowest (0.41) at +0.05 eV.", "The remaining notes are on the crystal's structure and ground state.", "The crystal lies 53 meV per atom above another structure of this formula, one from our own calculations in space group I4/mcm too but with its atoms arranged differently."]}, "run_times": {"this_property": ["Our DFT code, r²SCAN single point with density of states (16 atoms, 8×8×8 k-mesh, 15×15×15 k-mesh for the density of states): 41 s on 16 vCPUs (AMD EPYC)."]}}